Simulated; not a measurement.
{"formula": "TiIrPd", "space_group": "Cmcm", "property": "plasma frequency and Fermi velocity", "method": {"name": "r²SCAN", "program": "The DFT code and BoltzTraP2 26.3.1", "known_error": "In our tests on 28 metals, its plasma frequencies missed the measured ones by 13% in the median and were mostly too high, most of all in the magnets Fe and FeSn, at 1.7 and 2.6 times the measured."}, "notes": ["BoltzTraP2 interpolated the bands from 375 irreducible k-points. The sums over the Fermi surface are at 300 K, without spin–orbit coupling. The plasma frequency is Drude's, unscreened. All electrons are taken to have one mean free path λ, which isn't calculated. Correlations that make electrons heavier are left out."], "values": {"plasma_frequency_eV": 4.16, "rms_fermi_velocity_1e5_m_per_s": 3.79, "resistivity_times_mean_free_path_1e-16_ohm_m2": 12.0, "lowest_plasma_frequency_eV": 3.99, "highest_plasma_frequency_eV": 4.47, "resistivity_times_mean_free_path_along_best_axis_1e-16_ohm_m2": 11.3, "resistivity_times_mean_free_path_along_worst_axis_1e-16_ohm_m2": 12.9}, "structure": {"cell": {"a": 3.642, "b": 12.297, "c": 3.94}, "sites": [["Ti", "4c", 0, 0.0898, 0.25], ["Ir", "4c", 0, 0.4196, 0.25], ["Pd", "4c", 0, 0.7452, 0.25]], "relaxed_in": "r²SCAN", "starting_structure": "a calculated one from the Alexandria database"}, "ground_state": {"method": "r²SCAN", "program": "dft", "energy_above_hull_meV_per_atom": 104, "magnetic_order": "none"}, "notes_on_the_results": {"notes": ["The plasma frequency is 4.47 eV along c, 4.01 along a and 3.99 along b, with a root mean square of 4.16. On their own k-mesh, these sums have 0.68 states per eV and atom at the Fermi level.", "The resistivity times λ is 11.3 × 10⁻¹⁶ Ω m² along c, 11.9 along a and 12.9 along b, with a harmonic mean of 12.0."]}, "run_times": {"this_property": ["r²SCAN single point with band energies, 2 runs (6 atoms, 480 k-points): 31 s (bands at 156 k-points) and 37 s (bands at 320 k-points) on 4 vCPUs (Intel Xeon).", "r²SCAN single point with band energies (6 atoms, 480 k-points, bands at 375 k-points): 8 s on 16 vCPUs (Intel Xeon).", "BoltzTraP2, band interpolation and Boltzmann transport, 2 runs (6 atoms, 6 bands): 6 s (156 irreducible k-points) and 7 s (375 irreducible k-points) on 4 vCPUs (AMD EPYC).", "Together these used 7.5 vCPU-minutes."]}}